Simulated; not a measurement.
{"formula": "La3RhGa3", "space_group": "C2/m", "property": "relaxed structure and formation energy", "method": {"name": "r²SCAN", "program": "dft", "known_error": "On alloys and other crystals with few anions or none in our tests, it missed measured formation enthalpies by 0.05 eV per atom and volumes by 1.5% on average. Its competing phases and elements may have used any of our builds. Put on one zero, their energies agreed within 0.13 meV per atom in nine of ten, but about one magnetic run in fifty ended in another state."}, "notes": ["A learned potential took the relaxation's first steps, and DFT finished it. No distortion of lower symmetry was looked for, except any that an order of spins or orbitals brings, so the crystal may be unstable against one.", "The hull is built from a list of measured and predicted phases of these elements, in the same method. Most of those were relaxed by a learned potential and then loosely by DFT, which in a few left the potential's cell as it was.", "In our tests the cohesive energies of 22 transition metals missed by 0.4 eV per atom on average, and a compound carries its elements' errors in proportion.", "The states at the Fermi level are averaged over about 0.1 eV.", "A label such as La1 counts that element's sites, in the structure's order.", "The formation energy is relative to double hcp La, fcc Rh and α-Ga.", "Our list of phases has no other structure of this formula, so none was compared."], "values": {"formation_energy_eV_per_atom": -0.738, "energy_above_hull_meV_per_atom": 46, "cohesive_energy_eV_per_atom": 4.42, "band_gap_eV": 0.0, "states_at_fermi_level_per_eV_per_atom": 0.71, "unenhanced_sommerfeld_coefficient_mJ_per_K2_per_mol_of_atoms": 1.68, "density_g_per_cm3": 6.89, "volume_Å3_per_atom": 25.1, "magnetic_order": "none", "dimensions_of_bonding": 3, "is_polar": false, "nearest_neighbours_Å": {"Rh–Ga": 2.55, "Ga–Ga": 2.61, "La–Rh": 3.07, "La–Ga": 3.16}, "neighbours": {"La1": "4 Rh (1 at 3.07, 2 at 3.37 and 1 at 3.69 Å), 7 Ga at 3.20 to 3.51 Å and 4 La (1 at 3.47, 1 at 3.71 and 2 at 3.97 Å)", "La2": "7 Ga (2 at 3.22, 1 at 3.23 and 4 at 3.25 Å) and 6 La at 3.87 to 3.98 Å", "La3": "2 Rh at 3.07 Å, 6 Ga at 3.16 to 3.36 Å and 6 La at 3.71 to 3.98 Å", "Rh": "4 Ga (1 at 2.55, 2 at 2.57 and 1 at 2.70 Å) and 5 La (3 at 3.07 and 2 at 3.37 Å)", "Ga1": "3 Rh (1 at 2.55 and 2 at 2.57 Å), 2 Ga at 3.15 Å and 6 La at 3.18 to 3.51 Å", "Ga2": "2 Ga at 2.61 and 2.66 Å (111° apart) and 7 La at 3.22 to 3.29 Å", "Ga3": "1 Ga at 2.66 Å, 1 Rh at 2.70 Å (Ga–Ga–Rh 108°) and 7 La at 3.16 to 3.36 Å"}, "lowest_mixture_of_other_formulas": [{"formula": "La3Rh2Ga2", "space_group": "Pbcm", "share_of_atoms": 0.5, "formation_energy_eV_per_atom": -0.822, "structure_is_from": "the Materials Project"}, {"formula": "La2Ga3", "space_group": "Cmcm", "share_of_atoms": 0.357, "formation_energy_eV_per_atom": -0.768, "structure_is_from": "Alexandria"}, {"formula": "LaGa", "space_group": "Cmcm", "share_of_atoms": 0.143, "formation_energy_eV_per_atom": -0.69, "structure_is_from": "the Materials Project"}], "energy_above_that_mixture_meV_per_atom": 46}, "structure": {"cell": {"a": 11.204, "b": 4.459, "c": 14.719, "beta": 107.12}, "sites": [["La", "4i", 0.015, 0, 0.3859], ["La", "4i", 0.1121, 0, 0.9206], ["La", "4i", 0.2315, 0, 0.2376], ["Rh", "4i", 0.2604, 0, 0.6169], ["Ga", "4i", 0.3241, 0, 0.4639], ["Ga", "4i", 0.4024, 0, 0.9252], ["Ga", "4i", 0.4698, 0, 0.7662]], "relaxed_in": "r²SCAN", "before_relaxation": {"source": "a calculated one from the Alexandria database", "space_group": "C2/m", "cell": {"a": 11.272, "b": 4.416, "c": 14.771, "beta": 106.8}, "sites": [["La", "4i", 0.0173, 0, 0.386], ["La", "4i", 0.1159, 0, 0.9201], ["La", "4i", 0.2333, 0, 0.2371], ["Rh", "4i", 0.2622, 0, 0.6198], ["Ga", "4i", 0.3285, 0, 0.4645], ["Ga", "4i", 0.403, 0, 0.9259], ["Ga", "4i", 0.4723, 0, 0.7674]]}}, "notes_on_the_results": {"notes": ["No lower state came from starting with parallel or opposed spins. The first, coarse run had moments, which died in the relaxation."]}, "run_times": {"relaxation_and_ground_state": ["The learned potential PET-MAD, first guess at the structure, which DFT may not use (14 atoms): 18 s on 4 vCPUs (AMD EPYC).", "r²SCAN single point (14 atoms, 36 k-points, spin-polarised): 73 s on 4 vCPUs (AMD EPYC).", "r²SCAN single point, 10 runs (14 atoms): from 10 s (120 k-points, light settings) to 29 s (120 k-points, spin-polarised, light settings) on 16 vCPUs (AMD EPYC), summing to 3.7 min.", "r²SCAN relaxation, 2 runs (14 atoms, 120 k-points, spin-polarised, 8 steps): 82 s to 1.8 min each on 16 vCPUs (AMD EPYC).", "r²SCAN single point with band energies (14 atoms, 144 k-points, bands at 232 k-points): 30 s on 16 vCPUs (AMD EPYC).", "Together these used 2.1 vCPU-hours."]}}